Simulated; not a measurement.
{"formula": "Ca3Cu2Sn3", "space_group": "C2/m", "property": "plasma frequency and Fermi velocity", "method": {"name": "r²SCAN", "program": "The DFT code and BoltzTraP2 26.3.1", "known_error": "In our tests on 28 metals, its plasma frequencies missed the measured ones by 13% in the median and were mostly too high, most of all in the magnets Fe and FeSn, at 1.7 and 2.6 times the measured."}, "notes": ["BoltzTraP2 interpolated the bands from 2240 irreducible k-points. The sums over the Fermi surface are at 300 K, without spin–orbit coupling. The plasma frequency is Drude's, unscreened. All electrons are taken to have one mean free path λ, which isn't calculated. Correlations that make electrons heavier are left out."], "values": {"plasma_frequency_eV": 3.81, "rms_fermi_velocity_1e5_m_per_s": 6.61, "resistivity_times_mean_free_path_1e-16_ohm_m2": 23.9, "lowest_plasma_frequency_eV": 2.75, "highest_plasma_frequency_eV": 4.87, "resistivity_times_mean_free_path_along_best_axis_1e-16_ohm_m2": 15.9, "resistivity_times_mean_free_path_along_worst_axis_1e-16_ohm_m2": 41.8}, "structure": {"cell": {"a": 17.024, "b": 4.417, "c": 5.236, "beta": 100}, "sites": [["Ca", "2a", 0, 0, 0], ["Ca", "4i", 0.1526, 0, 0.5826], ["Cu", "4i", 0.2261, 0, 0.1056], ["Sn", "2d", 0, 0.5, 0.5], ["Sn", "4i", 0.3572, 0, 0.9023]], "relaxed_in": "r²SCAN", "starting_structure": "a calculated one from the Alexandria database"}, "ground_state": {"method": "r²SCAN", "program": "dft", "energy_above_hull_meV_per_atom": 94, "magnetic_order": "none"}, "notes_on_the_results": {"notes": ["The plasma frequency is 4.87 eV at 30° from [101], 3.50 along b and 2.75 at 26° from [10−1], with a root mean square of 3.81. On their own k-mesh, these sums have 0.31 states per eV and atom at the Fermi level.", "The resistivity times λ is 15.9 × 10⁻¹⁶ Ω m² at 33° from [101], 25.6 along b and 41.8 at 23° from [10−1], with a harmonic mean of 23.9.", "The remaining notes are on the crystal's structure and ground state.", "Another structure of this formula, one from Alexandria in space group Cmcm, lies 81 meV per atom below the crystal."]}, "run_times": {"this_property": ["r²SCAN single point with band energies, 8 runs (8 atoms, 240 k-points): from 9 s to 24 s (both of those: bands at 320 k-points) on 16 vCPUs, summing to 2.2 min.", "BoltzTraP2, band interpolation and Boltzmann transport, 4 runs (8 atoms, 6 bands): from 5 s (112 irreducible k-points) to 23 s (2,240 irreducible k-points) on 4 vCPUs (Intel Xeon), summing to 42 s.", "Together these used 39 vCPU-minutes."]}}